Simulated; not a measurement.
{"formula": "Cu4S2Cl5", "space_group": "P-1", "property": "magnetic moments under pressure", "method": {"name": "r²SCAN, from cells of slightly less and more volume with the shape and atoms relaxed, at 0 K", "program": "dft", "known_error": "In our tests of r²SCAN on three strongly magnetic metals, the net moment's fall with pressure was within 12% of the measured one in two of them, but three times too small in YFe₂, and in 29 crystals whose d ln m/d ln V was 1 or more, another meta-GGA found no magnetic order in half, and typically differed by a factor of two in the rest."}, "notes": ["The remaining notes are on the crystal's structure and ground state.", "r²SCAN binds monovalent Cu in halides too weakly against divalent Cu and the metal, by 0.3 to 0.5 eV for each Cu atom in our tests against measurement. So it makes the real CuCl, CuBr and CuI unstable, and halides with less Cu too stable.", "Without a U, r²SCAN can turn an insulating oxide or halide with moments into a metal.", "r²SCAN can give a metal moments that are too large, or that the real one lacks, and can choose the wrong order."], "values": {"log_moment_slope_with_log_volume": 0.18, "hydrostatic_bulk_modulus_GPa": 17.7}, "structure": {"cell": {"a": 3.657, "b": 8.261, "c": 8.659, "alpha": 74.77, "beta": 82.91, "gamma": 86.32}, "sites": [["Cu", "2i", 0.0333, 0.2553, 0.0338], ["Cu", "2i", 0.3808, 0.45, 0.3397], ["S", "2i", 0.4638, 0.5907, 0.0615], ["Cl", "1a", 0, 0, 0], ["Cl", "2i", 0.0164, 0.2536, 0.3036], ["Cl", "2i", 0.2968, 0.3423, 0.6185]], "relaxed_in": "r²SCAN", "starting_structure": "a calculated one from the Alexandria database"}, "ground_state": {"method": "r²SCAN", "program": "dft", "energy_above_hull_meV_per_atom": 19, "magnetic_order": "antiferromagnetic"}, "notes_on_the_results": {"notes": ["With 2% less and more volume (steps of 0.02 in ln V), and the shape and atoms relaxed, in the same magnetic order, the pressure changes by +0.34 and −0.37 GPa, which is a bulk modulus of 17.7 GPa. Each 1% of volume changes a by 0.21%, b by 0.28% and c by 0.19%, and the angles too.", "The integral of the spin density's size, which is 0.17 μB per atom, changes by −0.39% when squeezed and by +0.33% when stretched, so d ln m/d ln V is 0.18."]}, "run_times": {"this_property": ["r²SCAN relaxation in a fixed cell, 11 runs (22 atoms, 216 k-points, spin-polarised): from 1.7 min (3 steps) to 6.8 min (6 steps) on 16 vCPUs, summing to 45 min."]}}